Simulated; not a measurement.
{"formula": "C6H12CaO14P2", "space_group": "P-1", "property": "infrared spectrum", "method": {"name": "r²SCAN+rVV10, from the harmonic vibrations at Γ and the Born charges, with the response to a field in r²SCAN", "program": "dft", "known_error": "In our tests of r²SCAN on 200 measured infrared and Raman lines of 41 crystals, half of the frequencies were within 1.6% and nine in ten within 7%, soft ones worst, but no intensity was compared with a measurement."}, "notes": ["By symmetry, the optical modes are 51Ag, seen in Raman spectra alone; and 51Au, seen in infrared spectra alone.", "Only a few kinds of bond are examined in naming a mode's motion, so it may also stretch others.", "The lines are at their harmonic, transverse frequencies. Stability away from Γ wasn't calculated. Intensities are areas, averaged over directions and for a mole of the formula as it's written. A relative one has the largest as 100, and is null where symmetry forbids the line. Only the main shares of the kinetic energy are given.", "The remaining notes are on the crystal's structure and ground state.", "The gap in r²SCAN+rVV10 is typically 20 to 30% too narrow, by our tests."], "caution": "Some of these results are doubtful; see the notes after them.", "values": {"infrared_active_lines": 51, "strongest_line_cm-1": 2911, "its_intensity_km_per_mol": 7212, "total_intensity_km_per_mol": 30244, "highest_polar_longitudinal_frequency_cm-1": 3624, "lines": [{"frequency_cm-1": 66, "symmetry": "Au", "relative_intensity": 0, "raman_active": false, "kinetic_energy": "O 68%, C 17%", "motion": "turns C₃H₄PO₆ groups"}, {"frequency_cm-1": 75, "symmetry": "Ag", "relative_intensity": null, "raman_active": true, "kinetic_energy": "O 70%, C 18%"}, {"frequency_cm-1": 82, "symmetry": "Au", "relative_intensity": 0, "raman_active": false, "kinetic_energy": "O 75%"}, {"frequency_cm-1": 89, "symmetry": "Ag", "relative_intensity": null, "raman_active": true, "kinetic_energy": "O 55%, C 35%", "motion": "shifts C₃H₄PO₆ groups"}, {"frequency_cm-1": 91, "symmetry": "Au", "relative_intensity": 0, "raman_active": false, "kinetic_energy": "O 52%, Ca 31%"}, {"frequency_cm-1": 103, "symmetry": "Ag", "relative_intensity": null, "raman_active": true, "kinetic_energy": "O 78%"}, {"frequency_cm-1": 111, "symmetry": "Au", "relative_intensity": 0, "raman_active": false, "kinetic_energy": "O 70%"}, {"frequency_cm-1": 113, "symmetry": "Ag", "relative_intensity": null, "raman_active": true, "kinetic_energy": "O 82%", "motion": "bends C₃H₄PO₆ groups"}, {"frequency_cm-1": 117, "symmetry": "Ag", "relative_intensity": null, "raman_active": true, "kinetic_energy": "O 66%, P 24%", "motion": "shifts C₃H₄PO₆ groups"}, {"frequency_cm-1": 123, "symmetry": "Au", "relative_intensity": 0, "raman_active": false, "kinetic_energy": "O 90%", "motion": "bends C₃H₄PO₆ groups"}, {"frequency_cm-1": 129, "symmetry": "Ag", "relative_intensity": null, "raman_active": true, "kinetic_energy": "O 73%, C 17%"}, {"frequency_cm-1": 138, "symmetry": "Au", "relative_intensity": 0, "raman_active": false, "kinetic_energy": "O 80%", "motion": "turns C₃H₄PO₆ groups"}, {"frequency_cm-1": 149, "symmetry": "Ag", "relative_intensity": null, "raman_active": true, "kinetic_energy": "O 87%"}, {"frequency_cm-1": 155, "symmetry": "Au", "relative_intensity": 0, "raman_active": false, "kinetic_energy": "O 43%, C 41%", "motion": "bends C₃H₄PO₆ groups"}, {"frequency_cm-1": 162, "symmetry": "Ag", "relative_intensity": null, "raman_active": true, "kinetic_energy": "O 80%"}, {"frequency_cm-1": 183, "symmetry": "Ag", "relative_intensity": null, "raman_active": true, "kinetic_energy": "O 50%, C 38%", "motion": "turns C₃H₄PO₆ groups"}, {"frequency_cm-1": 199, "symmetry": "Au", "relative_intensity": 0, "raman_active": false, "kinetic_energy": "O 61%, C 28%", "motion": "bends C₃H₄PO₆ groups"}, {"frequency_cm-1": 199, "symmetry": "Ag", "relative_intensity": null, "raman_active": true, "kinetic_energy": "O 59%, C 28%", "motion": "bends C₃H₄PO₆ groups"}, {"frequency_cm-1": 209, "symmetry": "Ag", "relative_intensity": null, "raman_active": true, "kinetic_energy": "O 86%", "motion": "shifts H₂O groups"}, {"frequency_cm-1": 215, "symmetry": "Au", "relative_intensity": 0, "raman_active": false, "kinetic_energy": "O 80%", "motion": "shifts H₂O groups"}, {"frequency_cm-1": 231, "symmetry": "Au", "relative_intensity": 3, "raman_active": false, "kinetic_energy": "Ca 48%, O 47%"}, {"frequency_cm-1": 242, "symmetry": "Ag", "relative_intensity": null, "raman_active": true, "kinetic_energy": "O 85%", "motion": "shifts H₂O groups"}, {"frequency_cm-1": 266, "symmetry": "Au", "relative_intensity": 0, "raman_active": false, "kinetic_energy": "O 62%, Ca 22%"}, {"frequency_cm-1": 271, "symmetry": "Au", "relative_intensity": 1, "raman_active": false, "kinetic_energy": "O 51%, Ca 37%"}, {"frequency_cm-1": 285, "symmetry": "Au", "relative_intensity": 3, "raman_active": false, "kinetic_energy": "Ca 53%, O 34%"}, {"frequency_cm-1": 292, "symmetry": "Ag", "relative_intensity": null, "raman_active": true, "kinetic_energy": "O 79%"}, {"frequency_cm-1": 296, "symmetry": "Ag", "relative_intensity": null, "raman_active": true, "kinetic_energy": "O 70%, C 18%", "motion": "bends C₃H₄PO₆ groups"}, {"frequency_cm-1": 317, "symmetry": "Au", "relative_intensity": 0, "raman_active": false, "kinetic_energy": "O 64%, Ca 22%"}, {"frequency_cm-1": 342, "symmetry": "Ag", "relative_intensity": null, "raman_active": true, "kinetic_energy": "O 75%", "motion": "bends C₃H₄PO₆ groups"}, {"frequency_cm-1": 347, "symmetry": "Au", "relative_intensity": 0, "raman_active": false, "kinetic_energy": "O 73%", "motion": "bends C₃H₄PO₆ groups"}, {"frequency_cm-1": 359, "symmetry": "Ag", "relative_intensity": null, "raman_active": true, "kinetic_energy": "O 76%", "motion": "bends C₃H₄PO₆ groups"}, {"frequency_cm-1": 378, "symmetry": "Au", "relative_intensity": 0, "raman_active": false, "kinetic_energy": "O 63%, C 17%", "motion": "bends C₃H₄PO₆ groups"}, {"frequency_cm-1": 402, "symmetry": "Au", "relative_intensity": 2, "raman_active": false, "kinetic_energy": "O 44%, C 33%, H 22%", "motion": "bends C₃H₄PO₆ groups"}, {"frequency_cm-1": 405, "symmetry": "Ag", "relative_intensity": null, "raman_active": true, "kinetic_energy": "O 54%, C 28%, H 17%", "motion": "bends C₃H₄PO₆ groups"}, {"frequency_cm-1": 438, "symmetry": "Au", "relative_intensity": 0, "raman_active": false, "kinetic_energy": "C 50%, O 31%, H 18%", "motion": "bends C₃H₄PO₆ groups"}, {"frequency_cm-1": 449, "symmetry": "Ag", "relative_intensity": null, "raman_active": true, "kinetic_energy": "C 55%, O 28%, H 16%", "motion": "bends C₃H₄PO₆ groups"}, {"frequency_cm-1": 469, "symmetry": "Ag", "relative_intensity": null, "raman_active": true, "kinetic_energy": "O 69%, P 15%", "motion": "bends C₃H₄PO₆ groups"}, {"frequency_cm-1": 476, "symmetry": "Au", "relative_intensity": 3, "raman_active": false, "kinetic_energy": "O 69%, P 18%", "motion": "bends C₃H₄PO₆ groups"}, {"frequency_cm-1": 520, "symmetry": "Au", "relative_intensity": 5, "raman_active": false, "kinetic_energy": "O 65%, P 27%", "motion": "bends C₃H₄PO₆ groups"}, {"frequency_cm-1": 525, "symmetry": "Ag", "relative_intensity": null, "raman_active": true, "kinetic_energy": "O 72%", "motion": "bends C₃H₄PO₆ groups"}, {"frequency_cm-1": 533, "symmetry": "Au", "relative_intensity": 3, "raman_active": false, "kinetic_energy": "O 70%, P 21%", "motion": "bends C₃H₄PO₆ groups"}, {"frequency_cm-1": 544, "symmetry": "Ag", "relative_intensity": null, "raman_active": true, "kinetic_energy": "O 67%, P 20%", "motion": "bends C₃H₄PO₆ groups"}, {"frequency_cm-1": 554, "symmetry": "Ag", "relative_intensity": null, "raman_active": true, "kinetic_energy": "O 55%, P 23%", "motion": "bends C₃H₄PO₆ groups"}, {"frequency_cm-1": 566, "symmetry": "Au", "relative_intensity": 0, "raman_active": false, "kinetic_energy": "O 48%, H 32%", "motion": "bends C₃H₄PO₆ groups"}, {"frequency_cm-1": 606, "symmetry": "Ag", "relative_intensity": null, "raman_active": true, "kinetic_energy": "H 80%", "motion": "turns H₂O groups"}, {"frequency_cm-1": 612, "symmetry": "Au", "relative_intensity": 3, "raman_active": false, "kinetic_energy": "H 67%, O 24%", "motion": "turns H₂O groups"}, {"frequency_cm-1": 654, "symmetry": "Au", "relative_intensity": 3, "raman_active": false, "kinetic_energy": "H 91%", "motion": "turns H₂O groups"}, {"frequency_cm-1": 660, "symmetry": "Ag", "relative_intensity": null, "raman_active": true, "kinetic_energy": "H 69%, O 21%", "motion": "turns H₂O groups"}, {"frequency_cm-1": 665, "symmetry": "Ag", "relative_intensity": null, "raman_active": true, "kinetic_energy": "H 42%, O 37%, C 19%", "motion": "bends C₃H₄PO₆ groups"}, {"frequency_cm-1": 681, "symmetry": "Au", "relative_intensity": 0, "raman_active": false, "kinetic_energy": "O 47%, C 32%, H 17%", "motion": "bends C₃H₄PO₆ groups"}, {"frequency_cm-1": 730, "symmetry": "Au", "relative_intensity": 1, "raman_active": false, "kinetic_energy": "H 62%, C 22%", "motion": "bends C₃H₄PO₆ groups"}, {"frequency_cm-1": 743, "symmetry": "Ag", "relative_intensity": null, "raman_active": true, "kinetic_energy": "H 63%, C 23%", "motion": "bends C₃H₄PO₆ groups"}, {"frequency_cm-1": 788, "symmetry": "Au", "relative_intensity": 4, "raman_active": false, "kinetic_energy": "O 53%, C 23%", "motion": "stretches P–O"}, {"frequency_cm-1": 789, "symmetry": "Ag", "relative_intensity": null, "raman_active": true, "kinetic_energy": "O 51%, C 26%", "motion": "stretches P–O"}, {"frequency_cm-1": 809, "symmetry": "Au", "relative_intensity": 1, "raman_active": false, "kinetic_energy": "C 68%, H 23%", "motion": "bends C₃H₄PO₆ groups"}, {"frequency_cm-1": 810, "symmetry": "Ag", "relative_intensity": null, "raman_active": true, "kinetic_energy": "C 67%, H 22%", "motion": "bends C₃H₄PO₆ groups"}, {"frequency_cm-1": 836, "symmetry": "Ag", "relative_intensity": null, "raman_active": true, "kinetic_energy": "H 93%"}, {"frequency_cm-1": 843, "symmetry": "Au", "relative_intensity": 0, "raman_active": false, "kinetic_energy": "H 93%"}, {"frequency_cm-1": 866, "symmetry": "Ag", "relative_intensity": null, "raman_active": true, "kinetic_energy": "O 38%, H 38%, C 21%"}, {"frequency_cm-1": 877, "symmetry": "Au", "relative_intensity": 6, "raman_active": false, "kinetic_energy": "O 50%, C 24%, H 24%"}, {"frequency_cm-1": 884, "symmetry": "Au", "relative_intensity": 7, "raman_active": false, "kinetic_energy": "H 86%"}, {"frequency_cm-1": 893, "symmetry": "Ag", "relative_intensity": null, "raman_active": true, "kinetic_energy": "H 73%, O 20%"}, {"frequency_cm-1": 922, "symmetry": "Au", "relative_intensity": 1, "raman_active": false, "kinetic_energy": "H 67%, C 24%", "motion": "bends C₃H₄PO₆ groups"}, {"frequency_cm-1": 931, "symmetry": "Ag", "relative_intensity": null, "raman_active": true, "kinetic_energy": "H 65%, C 21%", "motion": "bends C₃H₄PO₆ groups"}, {"frequency_cm-1": 932, "symmetry": "Ag", "relative_intensity": null, "raman_active": true, "kinetic_energy": "O 58%, P 22%, H 16%", "motion": "stretches P–O"}, {"frequency_cm-1": 933, "symmetry": "Au", "relative_intensity": 12, "raman_active": false, "kinetic_energy": "O 65%, P 21%", "motion": "stretches P–O"}, {"frequency_cm-1": 963, "symmetry": "Ag", "relative_intensity": null, "raman_active": true, "kinetic_energy": "H 95%", "motion": "bends C₃H₄PO₆ groups"}, {"frequency_cm-1": 1001, "symmetry": "Au", "relative_intensity": 8, "raman_active": false, "kinetic_energy": "H 72%, O 19%", "motion": "bends C₃H₄PO₆ groups"}, {"frequency_cm-1": 1012, "symmetry": "Au", "relative_intensity": 5, "raman_active": false, "kinetic_energy": "H 55%, O 33%", "motion": "bends C₃H₄PO₆ groups"}, {"frequency_cm-1": 1014, "symmetry": "Ag", "relative_intensity": null, "raman_active": true, "kinetic_energy": "O 44%, H 37%, C 17%", "motion": "bends C₃H₄PO₆ groups"}, {"frequency_cm-1": 1100, "symmetry": "Au", "relative_intensity": 18, "raman_active": false, "kinetic_energy": "O 66%, P 28%", "motion": "stretches P–O"}, {"frequency_cm-1": 1120, "symmetry": "Ag", "relative_intensity": null, "raman_active": true, "kinetic_energy": "O 66%, P 31%", "motion": "stretches P–O"}, {"frequency_cm-1": 1221, "symmetry": "Au", "relative_intensity": 7, "raman_active": false, "kinetic_energy": "H 39%, O 37%, P 19%"}, {"frequency_cm-1": 1227, "symmetry": "Ag", "relative_intensity": null, "raman_active": true, "kinetic_energy": "O 40%, H 37%, P 22%", "motion": "stretches P–O antisymmetrically"}, {"frequency_cm-1": 1234, "symmetry": "Au", "relative_intensity": 14, "raman_active": false, "kinetic_energy": "C 44%, O 38%, H 15%", "motion": "stretches C–O"}, {"frequency_cm-1": 1244, "symmetry": "Ag", "relative_intensity": null, "raman_active": true, "kinetic_energy": "C 40%, O 35%, H 21%"}, {"frequency_cm-1": 1267, "symmetry": "Ag", "relative_intensity": null, "raman_active": true, "kinetic_energy": "H 47%, O 26%, P 18%"}, {"frequency_cm-1": 1270, "symmetry": "Au", "relative_intensity": 18, "raman_active": false, "kinetic_energy": "H 53%, P 24%, O 23%"}, {"frequency_cm-1": 1349, "symmetry": "Ag", "relative_intensity": null, "raman_active": true, "kinetic_energy": "C 50%, H 31%, O 20%"}, {"frequency_cm-1": 1358, "symmetry": "Au", "relative_intensity": 2, "raman_active": false, "kinetic_energy": "H 48%, C 37%"}, {"frequency_cm-1": 1415, "symmetry": "Au", "relative_intensity": 0, "raman_active": false, "kinetic_energy": "H 76%, C 21%", "motion": "bends C₃H₄PO₆ groups"}, {"frequency_cm-1": 1422, "symmetry": "Ag", "relative_intensity": null, "raman_active": true, "kinetic_energy": "H 82%, C 16%", "motion": "bends C₃H₄PO₆ groups"}, {"frequency_cm-1": 1494, "symmetry": "Au", "relative_intensity": 4, "raman_active": false, "kinetic_energy": "C 47%, H 45%"}, {"frequency_cm-1": 1508, "symmetry": "Ag", "relative_intensity": null, "raman_active": true, "kinetic_energy": "C 45%, H 37%, O 19%"}, {"frequency_cm-1": 1615, "symmetry": "Ag", "relative_intensity": null, "raman_active": true, "kinetic_energy": "C 55%, H 26%, O 19%", "motion": "stretches C–O"}, {"frequency_cm-1": 1643, "symmetry": "Au", "relative_intensity": 30, "raman_active": false, "kinetic_energy": "C 53%, H 28%, O 18%"}, {"frequency_cm-1": 1669, "symmetry": "Au", "relative_intensity": 0, "raman_active": false, "kinetic_energy": "H 61%, C 34%", "motion": "bends H₂O groups"}, {"frequency_cm-1": 1671, "symmetry": "Ag", "relative_intensity": null, "raman_active": true, "kinetic_energy": "C 88%", "motion": "stretches C–C antisymmetrically"}, {"frequency_cm-1": 1674, "symmetry": "Ag", "relative_intensity": null, "raman_active": true, "kinetic_energy": "H 91%", "motion": "bends H₂O groups"}, {"frequency_cm-1": 1682, "symmetry": "Au", "relative_intensity": 10, "raman_active": false, "kinetic_energy": "C 67%, H 18%"}, {"frequency_cm-1": 2798, "symmetry": "Ag", "relative_intensity": null, "raman_active": true, "kinetic_energy": "H 91%", "motion": "stretches O–H"}, {"frequency_cm-1": 2911, "symmetry": "Au", "relative_intensity": 100, "raman_active": false, "kinetic_energy": "H 93%", "motion": "stretches O–H"}, {"frequency_cm-1": 3024, "symmetry": "Ag", "relative_intensity": null, "raman_active": true, "kinetic_energy": "H 94%", "motion": "stretches O–H"}, {"frequency_cm-1": 3025, "symmetry": "Au", "relative_intensity": 72, "raman_active": false, "kinetic_energy": "H 94%", "motion": "stretches O–H"}, {"frequency_cm-1": 3169, "symmetry": "Ag", "relative_intensity": null, "raman_active": true, "kinetic_energy": "H 94%", "motion": "stretches O–H"}, {"frequency_cm-1": 3171, "symmetry": "Au", "relative_intensity": 36, "raman_active": false, "kinetic_energy": "H 94%", "motion": "stretches O–H"}, {"frequency_cm-1": 3180, "symmetry": "Ag", "relative_intensity": null, "raman_active": true, "kinetic_energy": "H 94%", "motion": "stretches C–H symmetrically"}, {"frequency_cm-1": 3180, "symmetry": "Au", "relative_intensity": 11, "raman_active": false, "kinetic_energy": "H 94%", "motion": "stretches C–H symmetrically"}, {"frequency_cm-1": 3280, "symmetry": "Au", "relative_intensity": 0, "raman_active": false, "kinetic_energy": "H 89%", "motion": "stretches C–H antisymmetrically"}, {"frequency_cm-1": 3280, "symmetry": "Ag", "relative_intensity": null, "raman_active": true, "kinetic_energy": "H 89%", "motion": "stretches C–H antisymmetrically"}, {"frequency_cm-1": 3614, "symmetry": "Au", "relative_intensity": 16, "raman_active": false, "kinetic_energy": "H 94%", "motion": "stretches O–H"}, {"frequency_cm-1": 3620, "symmetry": "Ag", "relative_intensity": null, "raman_active": true, "kinetic_energy": "H 94%", "motion": "stretches O–H"}]}, "structure": {"cell": {"a": 5.369, "b": 5.566, "c": 11.431, "alpha": 82.79, "beta": 86.62, "gamma": 85.11}, "sites": [["Ca", "1a", 0, 0, 0], ["H", "2i", 0.0229, 0.0551, 0.6044], ["H", "2i", 0.2432, 0.0128, 0.2893], ["H", "2i", 0.2581, 0.185, 0.7655], ["H", "2i", 0.4061, 0.802, 0.8154], ["H", "2i", 0.4495, 0.1596, 0.866], ["H", "2i", 0.4918, 0.7077, 0.4874], ["C", "2i", 0.0042, 0.6893, 0.6681], ["C", "2i", 0.0787, 0.077, 0.339], ["C", "2i", 0.2285, 0.6035, 0.5985], ["P", "2i", 0.2791, 0.4672, 0.1462], ["O", "2i", 0.0987, 0.5001, 0.2642], ["O", "2i", 0.1769, 0.2907, 0.0784], ["O", "2i", 0.2978, 0.7259, 0.0924], ["O", "2i", 0.2903, 0.3841, 0.5988], ["O", "2i", 0.3079, 0.0821, 0.837], ["O", "2i", 0.3481, 0.776, 0.5378], ["O", "2i", 0.4587, 0.6294, 0.8049]], "relaxed_in": "r²SCAN+rVV10", "starting_structure": "a measured one from the Crystallography Open Database"}, "ground_state": {"method": "r²SCAN+rVV10", "program": "dft", "energy_above_hull_meV_per_atom": 133, "magnetic_order": "none"}, "notes_on_the_results": {"notes": ["The Born charges, as means over directions and each element's atoms, are 2.52 for Ca, 0.53 for H, 0.65 for C, 3.32 for P and −1.38 for O. A line's dipole needn't follow from the mean Born charges, since their principal values run from 0.03 to 1.91 for H, from −0.56 to 2.71 for C and from −2.65 to −0.46 for O.", "A proton lies in a short hydrogen bond, which harmonic vibrations describe poorly.", "The remaining notes are on the crystal's structure and ground state.", "Its volume ends 7% smaller than in the measured structure from which it began. The calculation leaves out thermal and zero-point expansion."]}, "run_times": {"this_property": ["r²SCAN+rVV10 finite-difference Γ-point phonons with their ground state (35 atoms, 32 k-points): 11 min on 16 vCPUs (Intel Xeon).", "r²SCAN DFPT permittivity and Born charges with their ground state (35 atoms, 32 k-points, further k-points of its own for the field's response): 35 s on 16 vCPUs (Intel Xeon).", "Together these used 3.1 vCPU-hours."]}}